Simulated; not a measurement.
{"formula": "CaGaO(BO3)", "space_group": "Ccc2", "property": "point defect", "of": {"defect": "Si on Ga's site"}, "method": {"name": "DD-RSH-CAM supercell at one k-point, with the atoms held where r²SCAN left them after a search in PBEsol, and corrected for its size", "program": "VASP 6.6.1, with our DFT code for the band gap and the permittivities, and pydefect 0.10.1 for the correction", "known_error": "Seventeen donors' levels were 0.19 eV from measured ones on average, but the six deeper than 0.1 eV were 0.4 off and the worst 1.7."}, "notes": ["Charges from +1 to −1 were calculated, in a supercell of 84 atoms whose images lie 10.2 Å apart. There, at one mean-value k-point, away from Γ, VASP relaxed twelve defect structures with PBEsol, and then, with r²SCAN, the best at each charge that the defect held. A relaxation stops, often at its first step in the second functional, once it is predicted to gain under 4 meV more in the first or 8 meV in the second, and that gain is counted. One that runs out of steps may have up to 50 meV left. The size correction (after Kumagai and Oba) uses a static permittivity of 5.7 to 8.0 by axis.", "Only the nearest neighbours are listed, so longer bonds may be left out.", "In our tests on nine oxides of Zn, Cd or main-group metals, DD-RSH-CAM's gap was always wider than the measured one, by 0.7 eV on average. So this gap may be too wide, and levels may lie nearer one edge or both than is given.", "The remaining notes are on the crystal's structure and ground state.", "The gap in r²SCAN is typically 20 to 30% too narrow, by our tests."], "structure": {"cell": {"a": 8.302, "b": 15.485, "c": 5.846}, "sites": [["Ca", "8d", 0.1421, 0.0909, 0], ["Ga", "8d", 0.0178, 0.2941, 0.2731], ["B", "8d", 0.24, 0.3917, 0.5401], ["O", "8d", 0.0368, 0.2288, 0.0182], ["O", "8d", 0.129, 0.0569, 0.5735], ["O", "8d", 0.1528, 0.3701, 0.7333], ["O", "8d", 0.1971, 0.3641, 0.3229]], "relaxed_in": "r²SCAN", "starting_structure": "a measured one from the Crystallography Open Database"}, "values": {"host_band_gap_eV": 8.35, "stable_charges": [1, -1], "transition_levels": [{"charges": "+1/-1", "above_valence_band_eV": 7.39, "below_conduction_band_eV": 0.96}]}, "ground_state": {"method": "r²SCAN", "program": "our DFT code", "energy_above_hull_meV_per_atom": 10, "magnetic_order": "none"}, "notes_on_the_results": {"notes": ["VASP then ran DD-RSH-CAM on three of the defect's structures and on the perfect cell, with the atoms held. Those are the states that were stable in r²SCAN or might become so, and the hybrid hasn't tested any other charge. The valence-band top is the perfect cell's highest level, moved by r²SCAN's step from its k-point to the true top, and the gap of 8.3 eV is DD-RSH-CAM's by our DFT code. DD-RSH-CAM's share of exact exchange falls from 100% at short range to 37% at long range, which is the inverse of the crystal's electronic permittivity, and is half way between at 0.3 Å.", "As the Fermi level rises through the gap, the defect's charge goes from +1 to −1. (+1/−1) lies 7.39 eV above the valence-band top and 0.96 eV below the conduction-band bottom. It takes more than one electron at once (negative U), and there the charge 0 lies 0.67 eV higher.", "Counting from the valence-band top, the study from r²SCAN's energies, in HSE06's gap of 5.9 eV, has (+1/0) at 5.18 eV; (0/−1) unsettled at 5.42 eV. That puts (+1/0) 0.68 eV below HSE06's conduction-band bottom. That study's energy at a charge of 0 isn't plain r²SCAN's, whose self-interaction tends to spread a carrier. The trapped electron's energy is taken from its orbital, as calculated in the same structure without that carrier.", "At a charge of +1, it has 4 O at 1.62 to 1.65 Å, where Ga had 4 O at 1.81 to 1.86 Å. At a charge of −1, it has 4 O at 1.64 to 1.74 Å, where Ga had 4 O at 1.81 to 1.86 Å, and lies 0.4 Å off the site, and one O atom has moved 1.4 Å off its site.", "With self-interaction taken out, the study in r²SCAN traps an electron 0.68 eV from the conduction-band bottom, at a charge of 0. Methods can differ by half an eV or more on such a carrier, even on one structure."]}, "run_times": {"this_property": ["Our DFT code, r²SCAN DFPT permittivity and Born charges with their ground state (28 atoms, 24 k-points, further k-points of its own for the field's response): 76 s on 4 vCPUs (Intel Xeon 6975P-C).", "Our DFT code, RPA@r²SCAN dielectric matrix at one q-point with its ground state (28 atoms, 2 k-points, 1,568 empty bands, 150 eV screening cutoff): 47 s on 16 vCPUs (AMD EPYC).", "Our DFT code, DD-RSH-CAM single point (28 atoms, 24 k-points): 2.1 min on 16 vCPUs (AMD EPYC).", "Our DFT code, DD-RSH-CAM's screened stand-in single point with band energies (28 atoms, 24 k-points, bands at 1 k-point): 2.5 min on 16 vCPUs (AMD EPYC).", "Our DFT code, r²SCAN single point (28 atoms, 24 k-points): 9 s on 4 vCPUs (Intel Xeon 6975P-C).", "Our DFT code, HSE06 single point with band energies (28 atoms, 24 k-points, bands at 1 k-point): 1.7 min on 16 vCPUs (AMD EPYC).", "Our DFT code, r²SCAN single point with band energies (28 atoms, 48 k-points, bands at 4 k-points): 30 s on 4 vCPUs (AMD EPYC).", "Our DFT code, r²SCAN DFPT Γ-point phonons, permittivity and Born charges with their ground state (28 atoms, 24 k-points, further k-points of its own for the field's response): 82 s on 16 vCPUs (AMD EPYC).", "pydefect, finite-size charge corrections, 16 runs: 2 to 3 s each on 4 vCPUs, summing to 38 s.", "Its runs, timed or not, include those on the perfect crystal, and the semilocal search for the defect's structures."]}}